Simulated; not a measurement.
{"formula": "Rb3SrPb2F9", "space_group": "P-3m1", "property": "orbital make-up of the electronic states", "method": {"name": "r²SCAN, with Löwdin's projections of the states", "program": "our DFT code", "known_error": "In our tests on 61 crystals, our DFT code and VASP agreed within 0.05 eV on a centre and 1 point on a share nine times in ten, but another choice of orbitals often changes a share by 10 to 60% of itself, and typically moves a centre by 0.1 eV, or by 0.3 for an early metal's d and 0.7 for a metal's p."}, "notes": ["Our DFT code projects the states on free atoms' orbitals, made orthogonal by Löwdin's method, and our own script averages over energy, so counts and shares are approximate.", "A shell's centre is the mean energy of the middle 80% of its filled states, over all its element's atoms, and its marks are the means around their 10% and 90% points. Its count includes its share of the bonds, so a formally empty shell has one too.", "What a shell has below the lowest energy that is counted, as in the 2s bands of N, O and F, is left out, so its count can be short.", "Energies are from the valence-band top, and states are counted down to −12 eV, or −17 for Rb 4p and Pb 6s. A shell may have gaps between its marks, so its centre is a mean and needn't be a level. Weight in a distant band can pull a mark far out, and the centre too.", "The shares of the highest filled and the lowest empty state are means over any states that are degenerate with them. Those within 0.3 eV can differ, since a flatter band nearby can outweigh that state.", "The empty d shell of Sr is projected on for the shares, and not for the counts.", "The d shell of Sr is wide enough to take in part of the neighbours' states, so its weight in the filled states can be too high.", "These states are calculated without spin–orbit coupling, which would split Pb 6p and Rb 4p.", "The remaining notes are on the crystal's structure and ground state.", "Without spin–orbit coupling, the gap in r²SCAN of a halide of Tl or Pb is typically about 10% too narrow.", "With spin–orbit coupling a gap in r²SCAN is usually too narrow, so it needn't be nearer the real one than the gap without."], "caution": "Some of these results are doubtful; see the notes after them.", "structure": {"cell": {"a": 6.728, "c": 8.38}, "sites": [["Rb", "1a", 0, 0, 0], ["Rb", "2d", "1/3", "2/3", 0.2743], ["Sr", "1b", 0, 0, 0.5], ["Pb", "2d", "1/3", "2/3", 0.8219], ["F", "3e", 0.5, 0, 0], ["F", "6i", 0.1576, 0.8424, 0.6793]], "relaxed_in": "r²SCAN", "starting_structure": "a calculated one from the Alexandria database"}, "values": {"filled_shells": {"Rb 4p": {"electrons_per_atom": 6.0, "centre_eV": -10.24, "lower_mark_eV": -10.4, "upper_mark_eV": -10.0}, "Pb 6s": {"electrons_per_atom": 1.9, "centre_eV": -5.0, "lower_mark_eV": -7.5, "upper_mark_eV": -0.4}, "Pb 6p": {"electrons_per_atom": 0.7, "centre_eV": -4.07, "lower_mark_eV": -5.3, "upper_mark_eV": -3.0}, "F 2p": {"electrons_per_atom": 5.7, "centre_eV": -3.25, "lower_mark_eV": -4.2, "upper_mark_eV": -2.6}}, "shares_within_0.3_eV_of_the_valence_band_top_percent": {"F 2p": 57, "Pb 6s": 36, "Pb 6p": 1, "Sr 4d": 1, "the rest": 4}, "shares_within_0.3_eV_of_the_conduction_band_bottom_percent": {"Pb 6p": 42, "F 2p": 7, "Pb 6s": 2, "Sr 4d": 2, "the rest": 48}, "shares_of_the_highest_filled_state_percent": {"F 2p": 59, "Pb 6s": 37, "Pb 6p": 1, "the rest": 3}, "shares_of_the_lowest_empty_state_percent": {"Pb 6p": 45, "F 2p": 3, "Pb 6s": 3, "Sr 4d": 1, "the rest": 49}}, "ground_state": {"method": "r²SCAN", "program": "our DFT code", "energy_above_hull_meV_per_atom": 73, "magnetic_order": "none"}, "notes_on_the_results": {"notes": ["The highest energy at which Rb 4p holds most of the states is −9.98 eV, and the next band begins 2.20 eV above that.", "The rest of the states lies in shells that aren't named, such as most elements' outer s, or in no orbital, as between the atoms. At the conduction-band bottom it is so large that the named shells are a poor description. Most metals' empty p shells aren't projected on, so their neighbours' counts and shares take in part of that weight."]}, "run_times": {"this_property": ["Our DFT code, r²SCAN single point with density of states, 2 runs (15 atoms, 75 k-points, 700-point k-mesh for the density of states): 9 to 20 s each on 16 vCPUs.", "Of these, the runs added for the analysis of the shells (methods run: r²SCAN) used 2.4 vCPU-minutes.", "Of these, the runs added for the analysis of the band edges (methods run: r²SCAN) used 5.3 vCPU-minutes.", "A calculation may also rest on runs that weren't added for it."]}}